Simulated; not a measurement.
{"material": "amorphous SiO₂/largely crystalline HfO₂ with an oxide layer of 75% Ga and 25% La", "family": "dipole layers between amorphous silica and largely crystalline hafnia", "design": {"dopant": "Ga", "codopant": "La", "share": 25}, "added_cations_1e14_per_cm2": {"Ga": 5.44, "La": 1.81}, "method": "Learned potentials made this structure. NEP89 quenched the two films, and PET-MAD relaxed them, and then, with every mass set to 25 u, melted the middle of the stack at 5000 K, held it at 3200 K for 4.5 ps, cooled it to 1400 K in 9 ps and then to 100 K, and relaxed it. r²SCAN at 500 eV (PAW, Γ point, dipole correction) then relaxed it for up to 12 steps, towards 0.12 eV/Å. Atoms tagged 0 stayed where the potentials put them, and those tagged 2 moved as one body. The undoped stacks' and crystalline oxides' values were calculated beforehand in the DFT code, with the same PAW files. A threshold shift is the vacuum step of a blank, which is the same stack with a layer of HfO₂, less this stack's.", "check_against_measurements": "This method missed its check: for six elements, differences between mean shifts were 0.32 V off, where 0.25 was allowed and predicting no change gives 0.44. That supports a large change's direction, and not its size. The other quantities are unchecked. No measured shift was compared for Ga.", "limits": "There is no silicon channel, gate metal or fixed charge, and the layer was put at the interface by hand. The potentials have no explicit long-range electrostatics. PET-MAD's energies favour large dipoles more than r²SCAN's do, so it probably exaggerates differences between layers. The slab's free faces can set its gap. The melt's height is fixed by an assumed volume for each oxide, which the added thickness mostly repeats.", "note": "This is one small glass. Its step scatters from glass to glass by 0.6 to 1.2 V, depending on the layer, so only the mean of many is a prediction. A state's shares are as the DFT code divides it among the atoms, and another division would give other shares.", "zero_of_the_shifts": "The blank only adds HfO₂ to HfO₂, which should shift nothing, yet its vacuum step lies 0.26 ± 0.05 V from that of the stack with no layer, for an unknown cause. So the zero of these shifts is unsure by about that much, and those from the blank were mostly more negative than the measured ones. This layer's mean shift is negative from the blank and positive from the stack with no layer, so the calculation doesn't show which way it moves a threshold.", "threshold_shift_of_all_cells_V": {"mean": -0.151, "standard_error": 0.07, "cells": 128, "mean_from_the_stack_with_no_layer": 0.114}, "r2SCAN": {"vacuum_step_hafnia_less_silica_eV": -1.368, "slab_gap_eV": 4.174, "highest_filled_state_shares": {"O": 0.95, "Si": 0.0, "Hf": 0.03, "Ga": 0.01, "La": 0.0}, "lowest_empty_state_shares": {"O": 0.59, "Si": 0.03, "Hf": 0.1, "Ga": 0.24, "La": 0.04}, "threshold_shift_V": 0.138, "largest_force_left_eV_per_angstrom": 0.771, "dopants": {"Ga": {"effective_coordination_number": 3.59, "oxygen_bond_angstrom": 1.837, "share_of_its_oxygens_on_Si": 0.22, "share_of_its_oxygens_on_Hf": 0.56}, "La": {"effective_coordination_number": 4.19, "oxygen_bond_angstrom": 2.37, "share_of_its_oxygens_on_Si": 0.11, "share_of_its_oxygens_on_Hf": 0.56}}, "Si_O_Si_bridges": 46, "oxygens_on_one_Si": 4, "O_O_bonds": 0}, "structure_from_the_learned_potentials": {"cell_angstrom": [10.5, 10.5, 29.0], "elements": "O Si O O Si Si O O O O O Si O Si O Si O O Si O O O O Si Si O Si O Si O Si O O O Si Si O O Si O O O Si O Si O Si Si Si O O O Si Si O O O Si O O O O O O O Si O O O O O O O O O Hf Hf O O O O O O O O Hf O O O O O O O Hf O O O O O O Hf Hf O O O O Hf O Hf Hf O O O Hf Hf O O O O Hf O O O Hf O Hf O O O Hf Hf Hf O Hf O Hf O Hf Hf Hf Hf O O Hf O O O O Ga Ga O O O O O Ga O La Ga Ga O Ga La O", "tags": "10000011001001100010110110111100101010111001000100110000111000100000101021221112222212211222121221111221111112211112122111212222222222111122111111111111111111111111", "positions_angstrom": [[8.313, 9.386, 9.743], [5.124, 1.172, 6.317], [5.323, 3.706, 8.655], [8.865, 1.651, 6.02], [7.66, 2.62, 6.539], [10.136, 1.412, 6.99], [7.17, 9.882, 15.012], [3.999, 0.489, 10.397], [8.237, 4.099, 6.287], [4.528, 6.225, 8.661], [10.153, 7.198, 13.19], [8.641, 9.618, 8.147], [7.549, 8.554, 5.296], [6.831, 1.736, 11.835], [3.279, 4.57, 10.028], [0.167, 6.698, 8.681], [8.772, 8.165, 7.445], [3.753, 8.69, 9.122], [2.987, 10.055, 9.515], [9.89, 0.076, 7.869], [9.254, 3.677, 10.233], [8.068, 0.719, 12.176], [0.75, 8.021, 7.885], [9.587, 6.695, 11.763], [1.683, 9.857, 12.174], [2.434, 0.303, 8.181], [7.304, 8.489, 10.699], [8.156, 7.365, 11.459], [2.446, 3.725, 11.081], [1.833, 4.615, 12.242], [5.025, 7.752, 8.706], [9.002, 6.321, 5.477], [6.326, 1.742, 10.322], [10.246, 2.674, 8.019], [9.67, 1.021, 11.905], [6.013, 2.256, 8.852], [2.057, 8.533, 12.933], [3.163, 4.462, 7.258], [10.346, 2.623, 9.644], [3.586, 2.738, 11.716], [6.396, 9.198, 11.825], [3.552, 1.296, 5.937], [1.809, 5.321, 6.956], [2.779, 0.484, 12.704], [9.44, 5.14, 6.505], [1.423, 5.681, 8.509], [2.34, 0.419, 6.571], [8.926, 3.683, 11.826], [8.935, 7.883, 5.837], [7.305, 10.165, 7.423], [1.764, 9.757, 10.546], [9.867, 2.529, 12.509], [4.047, 4.688, 8.65], [1.264, 8.144, 6.336], [5.156, 1.198, 7.955], [0.493, 4.634, 6.235], [6.244, 7.798, 9.724], [3.945, 1.197, 11.856], [9.919, 1.184, 10.307], [9.471, 5.82, 7.983], [0.996, 1.225, 6.165], [10.416, 8.448, 5.432], [9.252, 5.157, 12.316], [2.024, 6.709, 6.089], [6.22, 2.295, 5.827], [6.49, 9.203, 6.374], [7.465, 2.416, 8.143], [5.609, 8.139, 7.23], [10.38, 6.846, 10.307], [2.268, 9.375, 6.049], [1.333, 2.906, 10.209], [5.518, 10.246, 5.64], [4.474, 5.115, 23.654], [1.735, 1.725, 16.38], [6.959, 10.364, 21.887], [8.434, 3.364, 23.274], [9.575, 3.525, 19.449], [5.373, 8.653, 19.982], [5.326, 9.969, 17.724], [1.709, 3.361, 21.888], [4.476, 8.613, 23.651], [6.956, 3.365, 21.891], [9.681, 3.373, 21.686], [4.477, 1.614, 23.652], [0.456, 3.924, 14.608], [5.844, 5.115, 22.181], [4.434, 10.366, 21.694], [8.226, 8.728, 19.911], [5.478, 1.133, 12.614], [1.709, 6.861, 21.89], [2.034, 1.609, 23.702], [9.729, 1.616, 23.64], [7.882, 0.058, 17.894], [0.595, 5.112, 22.173], [3.149, 5.096, 19.976], [7.288, 8.615, 23.702], [2.034, 5.109, 23.703], [0.34, 1.542, 20.014], [2.971, 7.139, 18.319], [1.218, 8.765, 16.206], [1.55, 1.406, 18.305], [0.598, 8.61, 22.171], [4.43, 6.866, 21.696], [5.684, 5.064, 20.075], [8.455, 5.28, 19.219], [9.554, 1.193, 15.281], [4.823, 3.555, 16.186], [4.704, 9.466, 14.611], [6.874, 8.656, 18.41], [0.599, 1.61, 22.17], [7.289, 1.613, 23.701], [5.605, 1.561, 20.101], [0.443, 6.692, 18.102], [9.497, 6.972, 19.534], [4.531, 3.422, 19.525], [2.034, 8.612, 23.702], [0.087, 10.351, 18.012], [6.958, 6.864, 21.892], [1.711, 10.362, 21.885], [7.764, 5.429, 17.154], [5.963, 6.876, 18.099], [8.499, 3.396, 17.583], [9.727, 5.116, 23.647], [9.331, 0.012, 19.607], [9.729, 8.613, 23.642], [8.435, 6.862, 23.275], [4.429, 3.37, 21.696], [9.682, 6.865, 21.686], [7.287, 5.114, 23.704], [3.18, 3.36, 23.28], [8.435, 10.363, 23.272], [5.846, 1.614, 22.18], [9.685, 10.365, 21.686], [3.181, 10.36, 23.278], [0.355, 8.612, 19.974], [1.835, 5.181, 18.526], [3.52, 4.138, 17.7], [4.56, 6.665, 19.552], [3.181, 6.86, 23.28], [5.847, 8.615, 22.18], [4.403, 0.067, 19.54], [0.374, 5.161, 20.083], [0.749, 3.426, 18.244], [1.427, 8.528, 18.154], [7.379, 3.231, 12.155], [8.988, 5.793, 15.703], [8.418, 7.542, 17.68], [6.241, 4.885, 16.077], [2.156, 4.51, 14.031], [5.58, 10.497, 15.944], [1.621, 6.099, 14.864], [5.416, 1.74, 15.72], [3.22, 1.838, 19.338], [8.365, 1.827, 19.678], [0.161, 10.424, 12.551], [10.302, 5.838, 14.51], [3.732, 4.046, 14.643], [9.414, 9.66, 15.831], [7.367, 1.956, 18.082], [0.327, 2.38, 15.476], [2.646, 10.042, 18.686], [6.153, 9.719, 13.491], [2.88, 7.975, 14.879], [5.823, 2.942, 18.04]]}, "structure_after_r2SCAN": {"cell_angstrom": [10.5, 10.5, 29.0], "elements": "O Si O O Si Si O O O O O Si O Si O Si O O Si O O O O Si Si O Si O Si O Si O O O Si Si O O Si O O O Si O Si O Si Si Si O O O Si Si O O O Si O O O O O O O Si O O O O O O O O O Hf Hf O O O O O O O O Hf O O O O O O O Hf O O O O O O Hf Hf O O O O Hf O Hf Hf O O O Hf Hf O O O O Hf O O O Hf O Hf O O O Hf Hf Hf O Hf O Hf O Hf Hf Hf Hf O O Hf O O O O Ga Ga O O O O O Ga O La Ga Ga O Ga La O", "tags": "10000011001001100010110110111100101010111001000100110000111000100000101021221112222212211222121221111221111112211112122111212222222222111122111111111111111111111111", "positions_angstrom": [[8.283, 9.452, 9.731], [5.124, 1.172, 6.317], [5.323, 3.706, 8.655], [8.865, 1.651, 6.02], [7.66, 2.62, 6.539], [10.136, 1.412, 6.99], [7.014, 10.191, 14.878], [3.945, 0.558, 10.379], [8.237, 4.099, 6.287], [4.528, 6.225, 8.661], [10.348, 7.223, 13.044], [8.641, 9.618, 8.147], [7.549, 8.554, 5.296], [6.806, 1.793, 11.819], [3.281, 4.584, 10.029], [0.167, 6.698, 8.681], [8.772, 8.165, 7.445], [3.753, 8.69, 9.122], [2.972, 10.057, 9.518], [9.89, 0.076, 7.869], [9.242, 3.694, 10.173], [8.048, 0.773, 12.153], [0.75, 8.021, 7.885], [9.563, 6.783, 11.714], [1.66, 9.881, 12.164], [2.434, 0.303, 8.181], [7.275, 8.572, 10.683], [8.206, 7.64, 11.583], [2.388, 3.796, 11.076], [1.658, 4.7, 12.16], [5.025, 7.752, 8.706], [9.002, 6.321, 5.477], [6.334, 1.722, 10.302], [10.246, 2.674, 8.019], [9.649, 1.09, 11.892], [6.013, 2.256, 8.852], [2.098, 8.566, 12.907], [3.163, 4.462, 7.258], [10.348, 2.635, 9.635], [3.502, 2.819, 11.775], [6.274, 9.285, 11.729], [3.552, 1.296, 5.937], [1.809, 5.321, 6.956], [2.702, 0.553, 12.654], [9.44, 5.14, 6.505], [1.423, 5.681, 8.509], [2.34, 0.419, 6.571], [8.873, 3.78, 11.75], [8.935, 7.883, 5.837], [7.305, 10.165, 7.423], [1.737, 9.754, 10.536], [9.846, 2.63, 12.446], [4.047, 4.688, 8.65], [1.264, 8.144, 6.336], [5.156, 1.198, 7.955], [0.493, 4.634, 6.235], [6.264, 7.793, 9.719], [3.875, 1.275, 11.83], [9.929, 1.201, 10.305], [9.471, 5.82, 7.983], [0.996, 1.225, 6.165], [10.416, 8.448, 5.432], [9.026, 5.3, 12.129], [2.024, 6.709, 6.089], [6.22, 2.295, 5.827], [6.49, 9.203, 6.374], [7.465, 2.416, 8.143], [5.609, 8.139, 7.23], [10.319, 6.916, 10.256], [2.268, 9.375, 6.049], [1.335, 2.929, 10.178], [5.518, 10.246, 5.64], [4.385, 5.965, 23.094], [1.471, 2.421, 15.806], [6.869, 11.213, 21.327], [8.344, 4.214, 22.714], [9.529, 4.352, 18.906], [5.287, 9.464, 19.455], [5.188, 10.766, 17.29], [1.619, 4.21, 21.328], [4.387, 9.462, 23.091], [6.866, 4.215, 21.331], [9.591, 4.222, 21.126], [4.387, 2.464, 23.091], [0.073, 4.436, 14.344], [5.754, 5.965, 21.621], [4.344, 11.216, 21.134], [8.125, 9.544, 19.442], [5.424, 1.227, 12.563], [1.619, 7.71, 21.33], [1.945, 2.458, 23.141], [9.639, 2.466, 23.08], [7.728, 0.891, 17.53], [0.506, 5.961, 21.613], [3.046, 5.956, 19.266], [7.199, 9.465, 23.142], [1.944, 5.958, 23.143], [0.274, 2.349, 19.44], [2.962, 7.985, 17.598], [1.303, 9.377, 15.68], [1.458, 2.179, 17.76], [0.509, 9.46, 21.611], [4.34, 7.716, 21.136], [5.579, 5.923, 19.518], [8.342, 6.08, 18.733], [9.18, 1.56, 14.9], [4.803, 4.265, 15.646], [4.547, 9.841, 14.449], [6.801, 9.511, 17.924], [0.509, 2.46, 21.61], [7.2, 2.463, 23.141], [5.525, 2.432, 19.516], [0.36, 7.552, 17.583], [9.42, 7.787, 19.007], [4.432, 4.282, 18.948], [1.945, 9.462, 23.142], [-0.002, 11.068, 17.447], [6.868, 7.713, 21.332], [1.622, 11.211, 21.325], [7.463, 6.206, 16.782], [5.912, 7.664, 17.555], [8.466, 4.172, 17.04], [9.638, 5.966, 23.087], [9.247, 0.803, 19.07], [9.639, 9.462, 23.082], [8.345, 7.712, 22.715], [4.339, 4.219, 21.136], [9.592, 7.715, 21.126], [7.197, 5.963, 23.144], [3.09, 4.21, 22.72], [8.345, 11.212, 22.712], [5.756, 2.463, 21.62], [9.595, 11.214, 21.126], [3.091, 11.21, 22.718], [0.263, 9.438, 19.453], [1.722, 5.974, 17.756], [3.499, 4.898, 17.094], [4.45, 7.499, 18.987], [3.091, 7.71, 22.72], [5.757, 9.464, 21.619], [4.305, 0.914, 19.023], [0.292, 5.988, 19.496], [0.701, 4.208, 17.689], [1.38, 9.346, 17.645], [7.344, 3.288, 12.107], [8.705, 6.712, 15.398], [8.365, 8.427, 17.226], [6.087, 5.705, 15.487], [1.886, 4.835, 13.974], [5.436, 11.153, 15.513], [1.472, 6.245, 15.386], [5.339, 2.395, 15.264], [3.166, 2.675, 18.701], [8.32, 2.676, 19.215], [0.121, 10.468, 12.566], [10.228, 6.251, 14.617], [3.638, 4.909, 14.213], [9.408, 9.961, 15.327], [7.296, 2.775, 17.648], [-0.14, 2.814, 15.081], [2.543, 10.867, 18.24], [6.04, 9.813, 13.381], [3.044, 8.039, 14.83], [5.869, 3.93, 17.521]]}, "run_times": ["melt and quench of 2 cells with the learned potential PET-MAD, 64 runs (164 atoms): 2,254 to 5,695 s each on 4 vCPUs (AMD EPYC, Intel Xeon).", "r²SCAN relaxation, 128 runs (164 atoms): 129 to 1,368 s each on 16 vCPUs (AMD EPYC, Intel Xeon).", "HSE06 single point, 4 runs (164 atoms): 398 to 776 s each on 16 vCPUs (AMD EPYC)."]}